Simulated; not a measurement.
{"formula": "TlSmTe2", "space_group": "R-3m", "property": "large polarons", "method": {"name": "r²SCAN+rVV10, by Fröhlich's model and Feynman's solution of it, from the band masses, the Born charges and the vibrations at Γ, with the response to a field in r²SCAN", "program": "our DFT code", "known_error": "In our tests on six simple semiconductors and halides, the electrons' coupling lay within 20% of the value that follows from measurements in five (listed by Devreese, arXiv:cond-mat/0004497) and was half of it in CuCl (whose measured phonon we took from memory), and holes, edges of d or f bands and compounds of Pb, Bi or Po weren't tested; none of those tests used our PAW files with 4f in the core."}, "notes": ["Spin–orbit coupling is left out. Where an edge is made of the levels of Tl or Te, other than s levels, it can change that carrier's mass severalfold, and the other values change with the mass.", "With 4f held in the core, the band edges are those of the other electrons, and the real crystal may have a 4f level between them.", "Masses are in electron masses, at the polar phonons' energy from each band edge, and α is the Fröhlich coupling. The model leaves out short-range forces, which can trap a carrier whatever its α.", "Here k is in the reciprocal vectors of the cell that is given.", "The remaining notes are on the crystal's structure and ground state.", "Sm is calculated as trivalent, with its 4f electrons held in the core, so their moment and levels are left out. Its PAW file is pslibrary's, regenerated with an added f projector that was set by agreement with VASP.", "Sm's empty 4f level may really lie below the conduction band, and narrow the gap.", "Without spin–orbit coupling, a narrow gap in r²SCAN+rVV10 of a compound of Sb, Te, Hg or Tl can be too wide as well as too narrow.", "With spin–orbit coupling a gap in r²SCAN+rVV10 is usually too narrow, so it needn't be nearer the real one than the gap without.", "The ground state's values with spin–orbit coupling are our DFT code's without it, plus the changes that VASP finds in r²SCAN, since our DFT code can't add it with our PAW files that hold 4f electrons in the core."], "caution": "Some of these results are doubtful; see the notes after them.", "structure": {"cell": {"a": 4.476, "c": 24.247}, "sites": [["Tl", "3a", 0, 0, 0], ["Sm", "3b", 0, 0, 0.5], ["Te", "6c", 0, 0, 0.2401]], "relaxed_in": "r²SCAN+rVV10", "starting_structure": "a calculated one from the Materials Project"}, "values": {"electron_frohlich_coupling": 1.63, "electron_polaron_binding_meV": 26, "electron_polaron_mass_m_e": 0.87, "hole_frohlich_coupling": 0.813, "hole_polaron_binding_meV": 13, "hole_polaron_mass_m_e": 0.23, "mean_longitudinal_polar_phonon_meV": 16}, "ground_state": {"method": "r²SCAN+rVV10", "program": "our DFT code", "energy_above_hull_meV_per_atom": 0, "magnetic_order_without_4f_moments": "none"}, "notes_on_the_results": {"notes": ["ε∞ is 9.12 and ε₀ is 20.5, and 1/ε∞ − 1/ε₀, as a mean over directions, is 0.0609. The longitudinal polar modes that screen most lie between 9 and 20 meV.", "Electrons, at the zone-boundary point k = (0, 0.5, 1): the conductivity mass is 0.54, and α uses ⟨√m⟩² = 0.80. Summed over the polar modes, α is 1.63, and with a mean phonon of 16 meV the length √(ħ/2mω) is 17.4 Å. The polaron is bound by 26.1 meV, and its mass is 0.87. With the band's anisotropy, the coupling is taken to add to the polaron's mass as α = 2.38 would in a round band. By direction and band, the masses run from about 0.21 to 3.7 or more, so one mass stands for them only roughly.", "Holes, at the zone-boundary point k = (0, 0, 1.5): the conductivity mass is 0.20, and α uses ⟨√m⟩² = 0.20. Summed over the polar modes, α is 0.81, and with a mean phonon of 16 meV the length √(ħ/2mω) is 34.2 Å. The polaron is bound by 13.1 meV, and its mass is 0.23.", "With so narrow a calculated gap, ε∞ and a light band's mass can be far off, and the polarons' values with them.", "The remaining notes are on the crystal's structure and ground state.", "The ground state's band edges weren't searched for again with spin–orbit coupling, so its gap with that may be too wide."]}, "run_times": {"this_property": ["Our DFT code, r²SCAN+rVV10 finite-difference Γ-point phonons with their ground state (4 atoms, 196 k-points): 53 s on 16 vCPUs (AMD EPYC).", "Our DFT code, r²SCAN DFPT permittivity and Born charges with their ground state (4 atoms, 196 k-points, 256-point k-mesh for the field's response in a reduced basis, 2,160-point k-mesh for the sum of the electric susceptibility): 2.7 min on 4 vCPUs (AMD EPYC).", "Our DFT code, r²SCAN+rVV10 single point with band energies, 2 runs (4 atoms, 196 k-points): 11 s (bands at 56 k-points) and 14 s (bands at 98 k-points) on 4 vCPUs (AMD EPYC).", "Together these used 27 vCPU-minutes."]}}